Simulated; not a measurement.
{"guest": "W", "face": "δ-Ni₂Si(100)", "about": "W in place of Ni, from the face inwards. That bears on whether it gathers at the face of a growing film of Ni2Si, or is buried in it. The face was cut from the crystal with a = 5.02, b = 3.71, c = 7.04 Å, with Ni outermost.", "method": "Plane-wave PAW DFT in VASP 6.6.1, with its usual datasets at 450 eV. rev-vdW-DF2 made the structures, from the proposals of the learned potential PET-MAD. RPBE, BEEF-vdW and r²SCAN+rVV10 are single points on those, with all lengths scaled to each one's own lattice. The face is an ideal one, in a small cell with no other defect, and energies are electronic unless they say otherwise. The slab is Ni40Si20, 11.9 Å thick with its lowest 24 atoms held, in a cell of 0.52 nm² by 25.6 Å. Its k-mesh is 3×3 for structures and 4×5 shifted for energies, which are extrapolated from a Gaussian smearing of 0.2 eV, and have a dipole correction. The slab's runs have no spin, and each state was tested for a magnet from one start in rev-vdW-DF2. As the clean slab relaxed, an atom moved by 0.44 Å from the ideal cut. Against rev-vdW-DF2's, lengths are +1.2% in RPBE, +0.7% in BEEF-vdW, -0.9% in r²SCAN+rVV10. The guest is counted from solid W, and the atom that it replaces from ferromagnetic solid Ni, which needn't be in equilibrium with this compound.", "search": "One Ni atom was replaced in each of 4 of its planes, which belong to 2 unlike sublattices. Energies are compared within each. At each site, PET-MAD relaxed 32 starts up to 1.5 Å off the site, and DFT the lowest one or two that stayed within 2.4 Å of it and left the other atoms on theirs. Any structure in which whole planes of the film had slid was set aside, even if lower, since these values are for the unfaulted film. The guest may be lower between the atoms, on top of the face, or where a neighbour has filled the site, none of which is sought here, and nor is any barrier.", "known_errors": ["Our check against measurements, mostly quoted ones, had only lone atoms in pure metals, with no halogen and only two on a lattice site. It added the interstitials' zero-point energies. For the deepest H's energy against the enthalpy of solution in the bulk, in 14 cases (H), rev-vdW-DF2 was off by a mean 0.11 eV (24% of their mean size), and by 21% in the changes between them, which met our mark. The first figure is 42% in RPBE, 52% in BEEF-vdW and 23% in r²SCAN+rVV10. For the face's state against the deepest, beside the enthalpy of segregation, in 15 cases (C, S, Si and H), rev-vdW-DF2 was off by a mean 0.29 eV (23% of their mean size), and by 56% in the changes between them, which missed our mark. The first figure is 25% in RPBE, 25% in BEEF-vdW and 30% in r²SCAN+rVV10. Those on a lattice site were off by 0.70 eV (50%) and 0.75 eV (79%), against measurements that we had marked beforehand as weak.", "In random samples, the differences between a case's states and tops moved by a mean 0.01 eV (1% of their mean size) and at most 0.10 eV, in 174 cases, with two more k-points each way in rev-vdW-DF2. Lone atoms' formation energies then moved by a mean 0.01 eV (1% of their mean size) and at most 0.14 eV, in 171 cases. The Bader charges' grid wasn't tested.", "Our DFT code, a second code with its own datasets, differed on the energies between states and tops by a mean 0.02 eV (1% of their mean size) and at most 0.14 eV, in 122 cases, and in r²SCAN+rVV10 by a mean 0.02 eV (1% of their mean size) and at most 0.15 eV, in 122 cases. It didn't repeat the formation energies.", "On lattice sites, a larger slab moved those differences in rev-vdW-DF2 by a mean 0.11 eV (13% of their mean size) and at most 0.53 eV, in 18 cases, and the formation energies by a mean 0.09 eV (5% of their mean size) and at most 0.59 eV, in 20 cases.", "Between the atoms, a larger slab moved those differences in rev-vdW-DF2 by a mean 0.08 eV (4% of their mean size) and at most 0.37 eV, in 9 cases, and the formation energies by a mean 0.05 eV (4% of their mean size) and at most 0.20 eV, in 9 cases.", "With three times the starts, on the same potential, 1 of 119 states and 1 of 15 tops were new or over 0.05 eV lower."], "sites": [{"site_under_the_outermost_atoms_Å": 0.0, "sublattice": "A", "the_guest_lies": "in the site", "formation_energy_eV": {"rev-vdW-DF2": 2.56, "RPBE": 2.5, "BEEF-vdW": 2.57, "r²SCAN+rVV10": 2.61, "range": "0.11 eV, 4% of their mean size", "signs": "agree"}, "energy_over_that_at_4.4_Å_eV": {"rev-vdW-DF2": 1.04, "RPBE": 1.07, "BEEF-vdW": 1.1, "r²SCAN+rVV10": 0.91, "range": "0.19 eV, 18% of their mean size", "signs": "agree"}, "in_rev-vdW-DF2": {"move_off_the_site_Å": 0.19, "height_over_the_clean_face's_outermost_atoms_Å": 0.19, "nearest_neighbours_Å": {"Si": [2.44, 2.44, 2.45], "Ni": [2.54, 2.54, 2.56, 2.72]}, "bader_charge_e": 0.27, "largest_move_of_a_film_atom_Å": 0.13, "it_and_its_neighbours_Å": "W 0.00 0.00 0.19; Si -2.03 -1.09 -0.58; Si 2.06 -1.08 -0.57; Si 0.31 2.29 -0.61; Ni -1.70 1.17 -1.30; Ni 0.56 0.27 -2.28; Ni 0.02 -2.09 -1.28; Ni 2.29 1.18 -0.67"}}, {"site_under_the_outermost_atoms_Å": 0.7, "sublattice": "B", "the_guest_lies": "in the site", "formation_energy_eV": {"rev-vdW-DF2": 2.28, "RPBE": 2.24, "BEEF-vdW": 2.33, "r²SCAN+rVV10": 2.32, "range": "0.09 eV, 4% of their mean size", "signs": "agree"}, "energy_over_that_at_3.8_Å_eV": {"rev-vdW-DF2": 0.42, "RPBE": 0.46, "BEEF-vdW": 0.54, "r²SCAN+rVV10": 0.34, "range": "0.20 eV, 45% of their mean size", "signs": "agree"}, "in_rev-vdW-DF2": {"move_off_the_site_Å": 0.54, "height_over_the_clean_face's_outermost_atoms_Å": -0.75, "nearest_neighbours_Å": {"Ni": [2.4, 2.45, 2.58, 2.78, 2.87], "Si": [2.46, 2.52, 2.55, 2.59]}, "bader_charge_e": 0.43, "largest_move_of_a_film_atom_Å": 1.16, "it_and_its_neighbours_Å": "W 0.00 0.00 -0.75; Ni 1.94 -0.58 -2.03; Ni -1.79 -0.30 -2.39; Si -0.65 -2.03 0.48; Si 1.97 1.55 -0.50; Si 0.26 0.74 -3.18; Ni -2.38 -0.58 0.06; Si -1.98 1.65 -0.57; Ni -0.10 2.62 -1.68; Ni 1.39 -2.50 -0.62"}}, {"site_under_the_outermost_atoms_Å": 3.8, "sublattice": "B", "the_guest_lies": "in the site", "formation_energy_eV": {"rev-vdW-DF2": 1.86, "RPBE": 1.78, "BEEF-vdW": 1.79, "r²SCAN+rVV10": 1.98, "range": "0.20 eV, 11% of their mean size", "signs": "agree"}, "in_rev-vdW-DF2": {"move_off_the_site_Å": 0.36, "height_over_the_clean_face's_outermost_atoms_Å": -3.43, "nearest_neighbours_Å": {"Si": [2.43, 2.46, 2.46, 2.56, 2.75], "Ni": [2.59, 2.59, 2.74, 2.74, 2.81, 2.81, 2.86, 2.86, 2.9]}, "bader_charge_e": 0.28, "largest_move_of_a_film_atom_Å": 0.47, "it_and_its_neighbours_Å": "W 0.00 0.00 -3.43; Si -2.13 -1.12 -3.78; Si 2.17 -1.10 -3.02; Si 0.32 2.41 -3.02; Si -0.23 -0.12 -5.98; Ni -1.78 1.50 -2.29; Ni 0.23 -2.32 -2.29; Ni 2.27 1.20 -4.38; Ni 1.93 1.02 -1.78; Si -0.04 -0.02 -0.68; Ni -2.23 0.96 -4.84; Ni -0.47 -2.39 -4.84; Ni 0.00 2.08 -5.39; Ni 1.72 -1.17 -5.39; Ni -1.94 -1.02 -1.53"}}, {"site_under_the_outermost_atoms_Å": 4.4, "sublattice": "A", "the_guest_lies": "in the site", "formation_energy_eV": {"rev-vdW-DF2": 1.52, "RPBE": 1.43, "BEEF-vdW": 1.47, "r²SCAN+rVV10": 1.7, "range": "0.27 eV, 18% of their mean size", "signs": "agree"}, "in_rev-vdW-DF2": {"move_off_the_site_Å": 0.18, "height_over_the_clean_face's_outermost_atoms_Å": -4.23, "nearest_neighbours_Å": {"Si": [2.48, 2.49, 2.5, 2.62, 2.63], "Ni": [2.61, 2.61, 2.63, 2.67, 2.74, 2.75, 2.79, 2.79]}, "bader_charge_e": 0.38, "largest_move_of_a_film_atom_Å": 0.27, "it_and_its_neighbours_Å": "W 0.00 0.00 -4.23; Si 1.36 -1.43 -5.73; Si -0.41 1.93 -5.73; Si 2.05 1.08 -3.29; Ni -0.05 2.12 -2.72; Ni 1.73 -1.24 -2.72; Si -0.33 -2.28 -2.98; Si -2.07 1.02 -2.98; Ni -2.27 -1.20 -3.69; Ni -0.57 -0.30 -1.64; Ni -0.68 -0.36 -6.86; Ni 1.59 0.84 -6.32; Ni -0.68 -2.46 -5.34; Ni -2.42 0.82 -5.34"}}], "doubts": ["Some of these results are doubtful; see the notes after them."], "notes_on_the_results": {"doubts": ["The clean slab may be a magnet, as its test with spin gave no usable energy.", "The state at 0.0 Å may be a magnet, as its test with spin gave no usable energy."]}, "run_times": ["rev-vdW-DF2 single points on a crystal at several volumes in VASP, 3 runs (1 to 12 atoms): 356 to 1,033 s each on 16 vCPUs (AMD EPYC).", "RPBE single points on a crystal at several volumes in VASP, 3 runs (1 to 12 atoms): 21 to 621 s each on 16 vCPUs (AMD EPYC).", "BEEF-vdW single points on a crystal at several volumes in VASP, 3 runs (1 to 12 atoms): 228 to 1,097 s each on 16 vCPUs (AMD EPYC, Intel Xeon).", "r²SCAN+rVV10 single points on a crystal at several volumes in VASP, 3 runs (1 to 12 atoms): 94 to 1,146 s each on 16 vCPUs (AMD EPYC).", "a search with the learned potential PET-MAD, 5 runs (60 atoms): 42 to 84 s each on 16 vCPUs (AMD EPYC, Intel Xeon).", "rev-vdW-DF2 relaxation of a slab in VASP, with the learned potential PET-MAD choosing the steps, 8 runs (60 atoms): 646 to 1,331 s each on 16 vCPUs (AMD EPYC, Intel Xeon).", "rev-vdW-DF2 single point on a slab in VASP, with Bader's charges by critic2, 5 runs (60 atoms): 442 to 877 s each on 16 vCPUs (AMD EPYC).", "RPBE, BEEF-vdW and r²SCAN+rVV10 single points on a slab in VASP, 5 runs (60 atoms): 3,356 to 4,185 s each on 16 vCPUs (AMD EPYC, Intel Xeon).", "rev-vdW-DF2 test for spin in VASP, 5 runs (60 atoms): 5,848 to 8,518 s each on 16 vCPUs (AMD EPYC, Intel Xeon)."]}